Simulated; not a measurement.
{"formula": "CuPd3O8", "space_group": "C2/m", "property": "band gap", "method": {"name": "HSE06, without phonons or spin–orbit coupling", "program": "dft", "known_error": "In our tests on nine magnetic oxides of copper, HSE06's gap was always wider than the measured one, by 1.4 eV on average."}, "notes": ["Whether the gap is direct is judged in the zone of the magnetic cell, which is twice as large as the crystal's primitive cell and folds its bands.", "The remaining notes are on the crystal's structure and ground state.", "r²SCAN binds monovalent Cu in oxides too weakly against divalent Cu and the metal, by about 0.1 eV for each Cu atom in our test against measurement. So it makes Cu₂O unstable against CuO and Cu, though the real one is stable.", "r²SCAN+rVV10 can choose the wrong magnetic order, or give one to a crystal that really has none."], "structure": {"cell": {"a": 9.162, "b": 5.986, "c": 5.499, "beta": 118.03}, "sites": [["Cu", "2a", 0, 0, 0], ["Pd", "2b", 0, 0.5, 0], ["Pd", "4f", 0.25, 0.25, 0.5], ["O", "4i", 0.2534, 0, 0.2646], ["O", "4i", 0.2568, 0, 0.7455], ["O", "8j", 0.0091, 0.2369, 0.2352]], "relaxed_in": "r²SCAN+rVV10", "starting_structure": "a calculated one from the Alexandria database"}, "values": {"band_gap_eV": 0.9, "gap_type": "indirect", "least_direct_gap_eV": 1.08, "sizes_of_the_largest_moments_within_atomic_spheres_μB": {"Cu": 0.43, "O": 0.3}}, "ground_state": {"method": "r²SCAN+rVV10", "program": "dft", "energy_above_hull_meV_per_atom": 122, "band_gap_eV": 0.11, "magnetic_order": "antiferromagnetic"}, "notes_on_the_results": {"notes": ["The remaining notes are on the crystal's structure and ground state.", "The crystal's relaxation began in space group R-3m with 12 atoms in the primitive cell, and didn't keep that symmetry.", "Against the structure on which the magnetic orders were first compared, the lowest one's relaxation shifts atoms by up to 0.12 Å."]}, "run_times": {"this_property": ["HSE06 single point with band energies, 3 runs (24 atoms, 30 k-points, spin-polarised): from 77 s (bands at 7 k-points) to 95 s (bands at 6 k-points) on 16 vCPUs (AMD EPYC), summing to 4.3 min.", "PBEsol+U single point, 6 runs (24 atoms, 15 k-points, spin-polarised): 7 to 15 s each on 4 vCPUs (AMD EPYC), summing to 72 s.", "PBEsol+U search for the lowest filling of the orbitals (24 atoms, 15 k-points, spin-polarised, light settings): 16 s on 4 vCPUs (AMD EPYC).", "Together these used 74 vCPU-minutes."]}}